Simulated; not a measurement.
{"formula": "CsCo2PuBr8", "space_group": "R-3", "property": "band gap", "method": {"name": "HSE06, without phonons or spin–orbit coupling", "program": "dft", "known_error": "We have no test on such magnets, and in our tests on four magnetic dioxides of actinides HSE06 missed the measured gap by 0.3 eV on average."}, "notes": ["Whether the gap is direct is judged in the zone of the magnetic cell, which is twice as large as the crystal's primitive cell and folds its bands.", "Excitations within a partly filled d shell can absorb light far below this gap.", "Spin–orbit coupling, which is left out, splits a partly filled f shell, and may change this gap markedly.", "The remaining notes are on the crystal's structure and ground state.", "A partly filled 5f shell has several states in r²SCAN, and a calculation can end in one that is up to 0.1 eV per atom above the lowest, with another gap and another ranking of the magnetic orders.", "r²SCAN puts the filled 5f levels of plutonium too high and the empty ones too low, so the real gap may be much wider than r²SCAN's, as it was by 1.5 to 2 eV in our tests of three dioxides.", "r²SCAN+U+rVV10 can choose the wrong magnetic order, or give one to a crystal that really has none."], "caution": "The crystal's structure or ground state is in some doubt; see the notes after the results.", "structure": {"cell": {"a": 6.786, "c": 29.356}, "sites": [["Cs", "3a", 0, 0, 0], ["Co", "6c", 0, 0, 0.2522], ["Pu", "3b", 0, 0, 0.5], ["Br", "6c", 0, 0, 0.3319], ["Br", "18f", -0.0134, 0.3367, 0.4426]], "relaxed_in": "r²SCAN+U+rVV10 (U = 2.3 eV on Co)", "starting_structure": "a calculated one from the Alexandria database"}, "values": {"band_gap_eV": 3.06, "gap_type": "indirect", "least_direct_gap_eV": 3.11, "band_gap_with_spin_orbit_eV": null, "sizes_of_the_largest_moments_within_atomic_spheres_μB": {"Pu": 4.8, "Co": 2.59}}, "ground_state": {"method": "r²SCAN+U+rVV10", "program": "dft", "energy_above_hull_meV_per_atom": 62, "band_gap_eV": 1.05, "band_gap_with_spin_orbit_eV": 0.92, "magnetic_order": "antiferromagnetic"}, "notes_on_the_results": {"notes": ["HSE06 with spin–orbit coupling isn't set up here for magnets. The change that the coupling makes in r²SCAN+U+rVV10 would leave a gap of 2.93 eV, but what it does to this partly filled shell there needn't hold in HSE06.", "The remaining notes are on the crystal's structure and ground state.", "The ground state's moments on plutonium are the spins alone, without the orbital moments that spin–orbit coupling brings. The real moments on plutonium, and their order, may be quite different, or they may vanish.", "In its magnetic order, a distortion strains the crystal by up to 0.3%, which is averaged out in the structure that is given."]}, "run_times": {"this_property": ["HSE06 single point with band energies, 2 runs (24 atoms, 12 k-points, bands at 6 k-points, spin-polarised): 22 to 24 min each on 32 vCPUs (Intel Xeon).", "PBEsol+U single point, 2 runs (24 atoms, 6 k-points, spin-polarised): 4.0 to 4.5 min each on 4 vCPUs (Intel Xeon).", "PBEsol+U search for the lowest filling of the orbitals (24 atoms, 6 k-points, spin-polarised, light settings): 16 min on 4 vCPUs (Intel Xeon).", "Together these used 26 vCPU-hours."]}}